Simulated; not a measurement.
{"guest": "Ru", "face": "hexagonal MoSi₂(10-11)", "about": "Ru in place of Si, from the face inwards. That bears on whether it gathers at the face of a growing film of MoSi2, or is buried in it. The face was cut from the crystal with a = 4.61, c = 6.60 Å, with Si outermost.", "method": "Plane-wave PAW DFT in VASP 6.6.1, with its usual datasets at 450 eV. rev-vdW-DF2 made the structures, from the proposals of the learned potential PET-MAD. RPBE, BEEF-vdW and r²SCAN+rVV10 are single points on those, with all lengths scaled to each one's own lattice. The face is an ideal one, in a small cell with no other defect, and energies are electronic unless they say otherwise. The slab is Mo18Si40, 10.2 Å thick with its lowest 18 atoms held, in a cell of 0.71 nm² by 23.8 Å. Its k-mesh is 3×3 for structures and 4×4 shifted for energies, which are extrapolated from a Gaussian smearing of 0.2 eV, and have a dipole correction. The slab's runs have no spin, and each state was tested for a magnet from one start in rev-vdW-DF2. Against rev-vdW-DF2's, lengths are +0.5% in RPBE, +0.0% in BEEF-vdW, -0.5% in r²SCAN+rVV10. The guest is counted from solid Ru, and the atom that it replaces from solid Si, which needn't be in equilibrium with this compound.", "search": "One Si atom was replaced in each of 4 of its planes. At each site, PET-MAD relaxed 32 starts up to 1.5 Å off the site, and DFT the lowest one or two that stayed within 2.4 Å of it and left the other atoms on theirs. Any structure in which whole planes of the film had slid was set aside, even if lower, since these values are for the unfaulted film. The guest may be lower between the atoms, on top of the face, or where a neighbour has filled the site, none of which is sought here, and nor is any barrier.", "known_errors": ["Our check against measurements, mostly quoted ones, had only lone atoms in pure metals, with no halogen and only two on a lattice site. It added the interstitials' zero-point energies. For the deepest H's energy against the enthalpy of solution in the bulk, in 14 cases (H), rev-vdW-DF2 was off by a mean 0.11 eV (24% of their mean size), and by 21% in the changes between them, which met our mark. The first figure is 42% in RPBE, 52% in BEEF-vdW and 23% in r²SCAN+rVV10. For the face's state against the deepest, beside the enthalpy of segregation, in 15 cases (C, S, Si and H), rev-vdW-DF2 was off by a mean 0.29 eV (23% of their mean size), and by 56% in the changes between them, which missed our mark. The first figure is 25% in RPBE, 25% in BEEF-vdW and 30% in r²SCAN+rVV10. Those on a lattice site were off by 0.70 eV (50%) and 0.75 eV (79%), against measurements that we had marked beforehand as weak.", "In random samples, the differences between a case's states and tops moved by a mean 0.01 eV (1% of their mean size) and at most 0.10 eV, in 174 cases, with two more k-points each way in rev-vdW-DF2. Lone atoms' formation energies then moved by a mean 0.01 eV (1% of their mean size) and at most 0.14 eV, in 171 cases. The Bader charges' grid wasn't tested.", "Our DFT code, a second code with its own datasets, differed on the energies between states and tops by a mean 0.02 eV (1% of their mean size) and at most 0.14 eV, in 122 cases, and in r²SCAN+rVV10 by a mean 0.02 eV (1% of their mean size) and at most 0.15 eV, in 122 cases. It didn't repeat the formation energies.", "On lattice sites, a larger slab moved those differences in rev-vdW-DF2 by a mean 0.11 eV (13% of their mean size) and at most 0.53 eV, in 18 cases, and the formation energies by a mean 0.09 eV (5% of their mean size) and at most 0.59 eV, in 20 cases.", "Between the atoms, a larger slab moved those differences in rev-vdW-DF2 by a mean 0.08 eV (4% of their mean size) and at most 0.37 eV, in 9 cases, and the formation energies by a mean 0.05 eV (4% of their mean size) and at most 0.20 eV, in 9 cases.", "With three times the starts, on the same potential, 1 of 119 states and 1 of 15 tops were new or over 0.05 eV lower."], "sites": [{"site_under_the_outermost_atoms_Å": 0.0, "the_guest_lies": "in the site", "formation_energy_eV": {"rev-vdW-DF2": 1.79, "RPBE": 1.53, "BEEF-vdW": 1.53, "r²SCAN+rVV10": 1.79, "range": "0.26 eV, 16% of their mean size", "signs": "agree"}, "energy_over_that_at_4.5_Å_eV": {"rev-vdW-DF2": -0.31, "RPBE": -0.52, "BEEF-vdW": -0.58, "r²SCAN+rVV10": -0.5, "range": "0.27 eV, 57% of their mean size", "signs": "agree"}, "in_rev-vdW-DF2": {"move_off_the_site_Å": 0.29, "height_over_the_clean_face's_outermost_atoms_Å": 0.02, "nearest_neighbours_Å": {"Si": [2.31, 2.76], "Mo": [2.58, 2.7, 2.79]}, "bader_charge_e": -0.47, "largest_move_of_a_film_atom_Å": 0.22, "it_and_its_neighbours_Å": "Ru 0.00 0.00 0.02; Si -2.21 -0.66 0.06; Mo -0.86 -0.25 -2.40; Mo 1.53 -1.86 -1.21; Si 1.63 0.52 -2.15; Mo 0.24 2.49 -1.22"}}, {"site_under_the_outermost_atoms_Å": 0.6, "the_guest_lies": "in the site", "formation_energy_eV": {"rev-vdW-DF2": 1.48, "RPBE": 1.27, "BEEF-vdW": 1.25, "r²SCAN+rVV10": 1.48, "range": "0.23 eV, 17% of their mean size", "signs": "agree"}, "energy_over_that_at_4.5_Å_eV": {"rev-vdW-DF2": -0.62, "RPBE": -0.79, "BEEF-vdW": -0.86, "r²SCAN+rVV10": -0.81, "range": "0.24 eV, 31% of their mean size", "signs": "agree"}, "in_rev-vdW-DF2": {"move_off_the_site_Å": 0.22, "height_over_the_clean_face's_outermost_atoms_Å": -0.38, "nearest_neighbours_Å": {"Si": [2.44, 2.57, 2.58], "Mo": [2.69, 2.74, 2.78]}, "bader_charge_e": -0.43, "largest_move_of_a_film_atom_Å": 0.17, "it_and_its_neighbours_Å": "Ru 0.00 0.00 -0.38; Si 2.36 -0.44 0.02; Si -1.79 0.60 -2.13; Si 1.24 0.34 -2.62; Mo -1.86 -1.77 -1.19; Mo 0.02 2.39 -1.72; Mo 1.26 -2.09 -1.70"}}, {"site_under_the_outermost_atoms_Å": 2.7, "the_guest_lies": "in the site", "formation_energy_eV": {"rev-vdW-DF2": 1.47, "RPBE": 1.4, "BEEF-vdW": 1.46, "r²SCAN+rVV10": 1.57, "range": "0.17 eV, 12% of their mean size", "signs": "agree"}, "energy_over_that_at_4.5_Å_eV": {"rev-vdW-DF2": -0.63, "RPBE": -0.65, "BEEF-vdW": -0.65, "r²SCAN+rVV10": -0.72, "range": "0.09 eV, 14% of their mean size", "signs": "agree"}, "in_rev-vdW-DF2": {"move_off_the_site_Å": 0.23, "height_over_the_clean_face's_outermost_atoms_Å": -2.54, "nearest_neighbours_Å": {"Si": [2.5, 2.55, 2.63, 2.64, 2.68, 2.78], "Mo": [2.55, 2.63, 2.72, 2.86, 2.88]}, "bader_charge_e": -0.6, "largest_move_of_a_film_atom_Å": 0.22, "it_and_its_neighbours_Å": "Ru 0.00 0.00 -2.54; Si 1.04 1.57 -0.89; Mo 2.46 -0.62 -2.36; Si -1.55 -0.52 -0.58; Mo -1.50 1.96 -1.61; Si -0.09 2.22 -3.96; Si -1.83 -1.73 -3.33; Si 0.98 -0.76 -0.17; Mo -0.11 -2.58 -1.68; Si 1.18 -2.08 -3.96; Mo -1.90 0.57 -4.59; Mo 1.26 0.28 -5.11"}}, {"site_under_the_outermost_atoms_Å": 4.5, "the_guest_lies": "in the site", "formation_energy_eV": {"rev-vdW-DF2": 2.1, "RPBE": 2.05, "BEEF-vdW": 2.11, "r²SCAN+rVV10": 2.29, "range": "0.24 eV, 11% of their mean size", "signs": "agree"}, "in_rev-vdW-DF2": {"move_off_the_site_Å": 0.02, "height_over_the_clean_face's_outermost_atoms_Å": -4.53, "nearest_neighbours_Å": {"Si": [2.5, 2.53, 2.57, 2.66, 2.68], "Mo": [2.64, 2.66, 2.68, 2.68, 2.72]}, "bader_charge_e": -0.58, "largest_move_of_a_film_atom_Å": 0.08, "it_and_its_neighbours_Å": "Ru 0.00 0.00 -4.53; Si -1.11 -1.48 -6.21; Si 1.04 0.35 -2.26; Si -0.06 -2.32 -3.43; Mo 2.52 0.79 -4.55; Mo -1.47 -0.40 -2.36; Si -1.34 2.02 -3.43; Mo -2.55 0.52 -5.16; Mo 1.39 -1.99 -5.67; Si 1.31 0.48 -6.83; Mo 0.01 2.47 -5.69"}}], "doubts": ["Some of these results are doubtful; see the notes after them."], "notes_on_the_results": {"doubts": ["The state at 0.0 Å isn't the lowest that was found. A structure with one of the film's atoms moved by over 1.5 Å lies 0.15 eV lower, in rev-vdW-DF2 on the structures' mesh, and such structures weren't sought for themselves."]}, "run_times": ["rev-vdW-DF2 single points on a crystal at several volumes in VASP, 3 runs (2 to 9 atoms): 370 to 502 s each on 16 vCPUs (AMD EPYC, Intel Xeon).", "RPBE single points on a crystal at several volumes in VASP, 3 runs (2 to 9 atoms): 23 to 166 s each on 16 vCPUs (AMD EPYC, Intel Xeon).", "BEEF-vdW single points on a crystal at several volumes in VASP, 3 runs (2 to 9 atoms): 384 to 733 s each on 16 vCPUs (AMD EPYC).", "r²SCAN+rVV10 single points on a crystal at several volumes in VASP, 3 runs (2 to 9 atoms): 132 to 584 s each on 16 vCPUs (AMD EPYC).", "a search with the learned potential PET-MAD, 5 runs (58 atoms): 45 to 59 s each on 16 vCPUs (AMD EPYC).", "rev-vdW-DF2 relaxation of a slab in VASP, with the learned potential PET-MAD choosing the steps, 8 runs (58 atoms): 481 to 995 s each on 16 vCPUs (AMD EPYC, Intel Xeon).", "rev-vdW-DF2 single point on a slab in VASP, with Bader's charges by critic2, 5 runs (58 atoms): 423 to 581 s each on 16 vCPUs (AMD EPYC).", "RPBE, BEEF-vdW and r²SCAN+rVV10 single points on a slab in VASP, 5 runs (58 atoms): 1,697 to 2,422 s each on 16 vCPUs (AMD EPYC, Intel Xeon).", "rev-vdW-DF2 test for spin in VASP, 5 runs (58 atoms): 1,044 to 1,522 s each on 16 vCPUs (AMD EPYC)."]}